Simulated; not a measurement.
{"material": "RhSn₂ on SiGe(110)", "family": "metallic compounds on silicon and germanium", "design": {"semiconductor": "SiGe", "face": "(110)", "contact": "RhSn2"}, "name": "RhSn₂ on SiGe(110)", "semiconductor": "SiGe", "semiconductor_face": "(110)", "contact": "RhSn2", "contact_structure": "relaxed from COD 1523795", "contact_space_group": "I4/mcm", "spin": "none, so any magnetic order is left out", "terminating_element": null, "segregated_element": null, "method": "Periodic cells of alternating semiconductor and contact, each with two interfaces and its own orientation of the contact, which takes the strain. The learned potential PET-MAD chose each cell's endings and arrangement. Our DFT code then relaxed all but the semiconductor's middle in r²SCAN (PAW, 480 eV). A barrier joins r²SCAN's Fermi level to the bulk's HSE06 band edges through the electrostatic potential in that middle, with spin–orbit coupling in the valence edge. It and the interface energy are means of the cell's two interfaces. The interface energy is against the bulk semiconductor and the strained contact, whose strain energy is the learned potential's, at the chemical potentials given, which are in the middle of any range that is left free, and against the pure element for any added atoms. That with no reservoir has each cell at the potentials that favour it least, of those that the two crystals allow. A relaxation has settled once its forces are under 0.12 eV/Å and the next step promises under 0.03 eV, or once they are under 0.35 eV/Å and two steps have gained under 0.03 eV.", "check_against_measurements": {"summary": "This method failed its comparison with measurements on such contacts. Against published barriers of 12 compound contacts on Si and Ge, half of them sputtered nitrides and most with one reading, it was 0.30 eV off (root mean square). The difference between two contacts was 0.36 eV off, which is worse than the 0.26 eV of predicting none, and had the right sign in only 7 of 18 pairs that differ by 0.2 eV or more. Three of the nitrides, including the worst miss, had an amorphous layer at the interface, which the calculation lacks, but it fails without them too. SiGe and interface energies are unchecked. So these values are this method's, and aren't known to be a real contact's.", "properties": {}}, "notes": ["every interface is clean and at 0 K; the search lets the outer 3 to 4 Å of each crystal mix, which for a reactive metal can take up most or all of the contact, as that may be only 11 Å thick", "the search is short and can miss the lowest arrangement, and the barriers have no image lowering or band bending", "the k-mesh is shifted to leave out the zone's centre, so states at a band's very edge aren't sampled; a negative barrier means that the Fermi level lies in the band, and its size is rough", "VASP supplied the band edges' small steps from the k-mesh to the true extrema, and the spin–orbit shift", "SiGe is an ordered crystal, which stands for the alloy with equal parts"], "caution": "Some of these results are doubtful; see the notes after them.", "electron_barrier_eV": 0.76, "hole_barrier_eV": 0.27, "hse06_band_gap_eV": 1.03, "interface_energy_J_per_m2": 0.75, "interface_energy_with_no_reservoir_J_per_m2": 1.02, "values_are": "means over the cells", "cells_without_a_result": 0, "barrier_standard_error_eV": 0.07, "barrier_standard_error_is": "from the 0.14 eV by which such a contact's cells usually scatter", "chemical_potentials_against_the_elements_eV": {"Si": 0.01, "Ge": 0.01, "Rh": -0.67, "Sn": -0.33}, "cells": [{"contact_face": "(100)", "contact_strains_percent": [1.6, -3.0], "area_angstrom2": 108.7, "formula": "Ge65Rh31Si65Sn48", "electron_barrier_eV": 0.71, "hole_barrier_eV": 0.32, "interface_energy_J_per_m2": 0.7, "rough_electron_barriers_at_the_semiconductors_upper_and_lower_faces_from_the_field_in_its_middle_eV": [0.62, 0.8], "k_mesh": [6, 2, 1], "largest_force_eV_per_angstrom": 0.086, "relaxation_settled": true, "thickest_mixed_layer_angstrom": 1.0, "contact_atoms": 79, "contact_atoms_over_3.6_angstrom_from_the_semiconductors": 47, "structure_from_the_learned_potential": {"lattice_angstrom": [[0.0, 5.545, 0.0], [-19.603, 0.0, 0.0], [0.28, -2.754, 39.508]], "species": ["Rh", "Rh", "Rh", "Rh", "Rh", "Rh", "Sn", "Sn", "Sn", "Sn", "Sn", "Sn", "Sn", "Sn", "Sn", "Sn", "Sn", "Sn", "Rh", "Rh", "Rh", "Rh", "Si", "Ge", "Si", "Si", "Ge", "Si", "Si", "Ge", "Ge", "Ge", "Rh", "Ge", "Ge", "Si", "Si", "Si", "Ge", "Ge", "Si", "Si", "Ge", "Si", "Si", "Ge", "Ge", "Si", "Si", "Ge", "Si", "Ge", "Ge", "Si", "Si", "Si", "Si", "Si", "Ge", "Ge", "Ge", "Ge", "Ge", "Si", "Si", "Si", "Si", "Si", "Ge", "Ge", "Ge", "Ge", "Ge", "Si", "Si", "Si", "Si", "Si", "Ge", "Ge", "Ge", "Ge", "Ge", "Si", "Si", "Si", "Si", "Si", "Ge", "Ge", "Ge", "Ge", "Ge", "Si", "Si", "Si", "Si", "Si", "Ge", "Ge", "Ge", "Ge", "Ge", "Si", "Si", "Si", "Si", "Si", "Ge", "Ge", "Ge", "Ge", "Ge", "Si", "Si", "Si", "Si", "Si", "Ge", "Ge", "Ge", "Ge", "Ge", "Ge", "Ge", "Ge", "Si", "Ge", "Si", "Si", "Si", "Ge", "Si", "Ge", "Si", "Si", "Si", "Ge", "Ge", "Si", "Ge", "Si", "Ge", "Rh", "Ge", "Ge", "Ge", "Ge", "Si", "Si", "Si", "Rh", "Si", "Ge", "Si", "Rh", "Rh", "Rh", "Rh", "Rh", "Rh", "Sn", "Sn", "Sn", "Sn", "Sn", "Sn", "Sn", "Sn", "Sn", "Sn", "Sn", "Sn", "Rh", "Rh", "Rh", "Rh", "Rh", "Rh", "Sn", "Sn", "Sn", "Sn", "Sn", "Sn", "Sn", "Sn", "Sn", "Sn", "Sn", "Sn", "Rh", "Rh", "Rh", "Rh", "Rh", "Rh", "Sn", "Sn", "Sn", "Sn", "Sn", "Sn", "Sn", "Sn", "Sn", "Sn", "Sn", "Sn"], "cartesian_positions_angstrom": [[-9.43, 0.545, -16.592], [-2.854, 0.483, -16.563], [-15.962, 0.501, -16.611], [-2.98, 3.259, -16.188], [-15.93, 3.283, -16.184], [-9.374, 3.296, -16.133], [-0.722, 1.839, -15.56], [-13.764, 1.89, -15.453], [-5.076, 4.703, -15.426], [-11.562, 4.608, -15.411], [-18.147, 4.594, -15.374], [-7.183, 2.014, -15.31], [-8.358, 4.96, -14.285], [-16.839, 1.726, -14.198], [-14.934, 4.737, -14.114], [-10.371, 1.747, -14.067], [-3.772, 1.773, -14.051], [-2.115, 4.617, -13.864], [-12.675, 0.502, -13.523], [-19.336, 0.498, -13.418], [-6.027, 0.566, -13.384], [-19.535, 3.198, -13.375], [-1.543, 1.774, -12.415], [-4.442, 4.51, -12.165], [-13.407, 2.201, -12.104], [-5.92, 2.474, -11.934], [-11.99, 4.261, -11.916], [-18.136, 1.939, -11.905], [-9.854, 3.01, -11.821], [-7.67, 4.179, -11.773], [-16.101, 4.198, -11.664], [-18.579, 4.562, -11.635], [-15.699, 1.795, -11.554], [-1.922, 1.253, -10.018], [-9.853, 1.424, -9.943], [-3.949, 5.476, -9.952], [-11.832, 5.534, -9.875], [-7.829, 0.071, -9.846], [-5.836, 1.417, -9.782], [-13.738, 1.438, -9.761], [-15.65, 5.551, -9.74], [-19.529, 5.48, -9.666], [-17.622, 1.393, -9.589], [-1.975, 2.683, -7.988], [-9.806, 2.756, -7.908], [-3.9, 4.136, -7.934], [-7.859, 4.179, -7.888], [-5.885, 2.796, -7.845], [-13.698, 2.814, -7.827], [-11.735, 4.188, -7.866], [-17.619, 2.842, -7.745], [-15.649, 4.183, -7.766], [-0.036, 4.092, -7.763], [-11.74, 0.001, -5.885], [-7.843, -0.002, -5.898], [-3.916, -0.03, -5.928], [-0.034, 0.0, -5.864], [-15.661, 0.034, -5.844], [-13.692, 1.401, -5.879], [-9.79, 1.402, -5.903], [-5.874, 1.384, -5.895], [-1.985, 1.394, -5.925], [-17.647, 1.37, -5.858], [-9.802, 2.772, -3.921], [-5.881, 2.772, -3.921], [-1.96, 2.772, -3.921], [-17.643, 2.772, -3.921], [-13.722, 2.772, -3.921], [-11.762, 4.158, -3.921], [-7.841, 4.158, -3.921], [-3.921, 4.158, -3.921], [0.0, 4.158, -3.921], [-15.682, 4.158, -3.921], [-7.841, 0.0, -1.96], [-3.921, 0.0, -1.96], [0.0, 0.0, -1.96], [-15.682, 0.0, -1.96], [-11.762, 0.0, -1.96], [-9.802, 1.386, -1.96], [-5.881, 1.386, -1.96], [-1.96, 1.386, -1.96], [-17.643, 1.386, -1.96], [-13.722, 1.386, -1.96], [-5.881, 2.772, 0.0], [-1.96, 2.772, 0.0], [-17.643, 2.772, 0.0], [-13.722, 2.772, 0.0], [-9.802, 2.772, 0.0], [-7.841, 4.158, 0.0], [-3.921, 4.158, 0.0], [0.0, 4.158, 0.0], [-15.682, 4.158, 0.0], [-11.762, 4.158, 0.0], [-3.921, 0.0, 1.96], [0.0, 0.0, 1.96], [-15.682, 0.0, 1.96], [-11.762, 0.0, 1.96], [-7.841, 0.0, 1.96], [-5.881, 1.386, 1.96], [-1.96, 1.386, 1.96], [-17.643, 1.386, 1.96], [-13.722, 1.386, 1.96], [-9.802, 1.386, 1.96], [-1.96, 2.772, 3.921], [-17.643, 2.772, 3.921], [-13.722, 2.772, 3.921], [-9.802, 2.772, 3.921], [-5.881, 2.772, 3.921], [-3.921, 4.158, 3.921], [0.0, 4.158, 3.921], [-15.682, 4.158, 3.921], [-11.762, 4.158, 3.921], [-7.841, 4.158, 3.921], [-0.05, 0.01, 5.866], [-15.683, 0.017, 5.835], [-11.754, 0.001, 5.863], [-7.829, 0.0, 5.908], [-3.909, -0.022, 5.946], [-1.99, 1.418, 5.945], [-17.663, 1.366, 5.851], [-13.719, 1.372, 5.857], [-9.786, 1.386, 5.896], [-5.862, 1.403, 5.914], [-15.666, 4.146, 7.739], [-11.79, 4.098, 7.765], [-0.041, 4.122, 7.781], [-17.65, 2.84, 7.728], [-7.862, 4.167, 7.894], [-5.86, 2.836, 7.868], [-9.804, 2.78, 7.864], [-13.737, 2.737, 7.818], [-3.881, 4.188, 7.993], [-1.967, 2.711, 8.023], [-17.652, 1.414, 9.582], [-15.682, 5.525, 9.683], [-19.525, 5.488, 9.708], [-11.85, 5.39, 9.737], [-9.996, 1.339, 9.765], [-5.86, 1.445, 9.781], [-7.832, 0.076, 9.826], [-13.724, 1.351, 9.766], [-3.919, 5.557, 10.033], [-1.88, 1.313, 10.08], [-15.771, 1.741, 11.485], [-16.04, 4.223, 11.652], [-18.516, 4.617, 11.682], [-7.015, 4.419, 11.723], [-10.946, 4.645, 11.843], [-6.892, 1.995, 11.904], [-10.844, 2.115, 11.92], [-18.097, 2.013, 11.933], [-8.872, 0.619, 12.139], [-13.609, 1.906, 12.217], [-4.064, 4.782, 12.378], [-1.386, 1.823, 12.492], [-5.98, 0.511, 13.468], [-12.218, 0.531, 13.47], [-19.41, 3.266, 13.466], [-12.266, 3.288, 13.503], [-5.717, 3.315, 13.558], [-19.148, 0.564, 13.504], [-14.565, 4.655, 13.982], [-3.616, 1.826, 14.108], [-1.845, 4.758, 14.159], [-16.61, 1.717, 14.191], [-8.127, 4.756, 14.39], [-9.98, 1.777, 14.438], [-17.878, 4.628, 15.409], [-13.438, 1.878, 15.536], [-6.874, 1.913, 15.628], [-4.821, 4.674, 15.666], [-11.29, 4.688, 15.648], [-0.484, 1.924, 15.672], [-15.658, 3.306, 16.139], [-2.681, 0.544, 16.461], [-9.076, 3.306, 16.401], [-15.649, 0.525, 16.638], [-2.602, 3.319, 16.7], [-9.133, 0.531, 16.807], [-17.83, 1.918, 17.563], [-11.347, 1.888, 17.647], [-4.781, 1.904, 17.659], [-0.395, 4.723, 17.566], [-13.509, 4.652, 17.561], [-6.944, 4.702, 17.693], [-1.527, 1.913, 18.794], [-14.606, 1.889, 18.749], [-8.064, 1.951, 18.832], [-3.666, 4.708, 18.805], [-16.744, 4.678, 18.701], [-10.217, 4.661, 18.843], [-18.86, 3.299, 19.696], [-12.448, 3.297, 19.673], [-5.874, 3.298, 19.774], [-19.004, 0.528, 19.88], [-12.388, 0.523, 19.953], [-5.835, 0.523, 19.936], [-14.608, 4.7, 20.834], [-8.05, 4.745, 20.916], [-1.521, 4.66, 20.852], [-16.758, 1.866, 20.845], [-10.224, 1.911, 20.898], [-3.665, 1.882, 20.897], [-17.861, 4.665, 21.973], [-11.338, 4.688, 22.053], [-4.795, 4.664, 22.086], [-0.412, 1.864, 22.064], [-13.478, 1.923, 22.033], [-6.943, 1.956, 22.033]]}, "structure_relaxed_in_r2scan": {"lattice_angstrom": [[0.0, 5.545, 0.0], [-19.603, 0.0, 0.0], [0.321, -2.751, 39.468]], "species": ["Rh", "Rh", "Rh", "Rh", "Rh", "Rh", "Sn", "Sn", "Sn", "Sn", "Sn", "Sn", "Sn", "Sn", "Sn", "Sn", "Sn", "Sn", "Rh", "Rh", "Rh", "Rh", "Si", "Ge", "Si", "Si", "Ge", "Si", "Si", "Ge", "Ge", "Ge", "Rh", "Ge", "Ge", "Si", "Si", "Si", "Ge", "Ge", "Si", "Si", "Ge", "Si", "Si", "Ge", "Ge", "Si", "Si", "Ge", "Si", "Ge", "Ge", "Si", "Si", "Si", "Si", "Si", "Ge", "Ge", "Ge", "Ge", "Ge", "Si", "Si", "Si", "Si", "Si", "Ge", "Ge", "Ge", "Ge", "Ge", "Si", "Si", "Si", "Si", "Si", "Ge", "Ge", "Ge", "Ge", "Ge", "Si", "Si", "Si", "Si", "Si", "Ge", "Ge", "Ge", "Ge", "Ge", "Si", "Si", "Si", "Si", "Si", "Ge", "Ge", "Ge", "Ge", "Ge", "Si", "Si", "Si", "Si", "Si", "Ge", "Ge", "Ge", "Ge", "Ge", "Si", "Si", "Si", "Si", "Si", "Ge", "Ge", "Ge", "Ge", "Ge", "Ge", "Ge", "Ge", "Si", "Ge", "Si", "Si", "Si", "Ge", "Si", "Ge", "Si", "Si", "Si", "Ge", "Ge", "Si", "Ge", "Si", "Ge", "Rh", "Ge", "Ge", "Ge", "Ge", "Si", "Si", "Si", "Rh", "Si", "Ge", "Si", "Rh", "Rh", "Rh", "Rh", "Rh", "Rh", "Sn", "Sn", "Sn", "Sn", "Sn", "Sn", "Sn", "Sn", "Sn", "Sn", "Sn", "Sn", "Rh", "Rh", "Rh", "Rh", "Rh", "Rh", "Sn", "Sn", "Sn", "Sn", "Sn", "Sn", "Sn", "Sn", "Sn", "Sn", "Sn", "Sn", "Rh", "Rh", "Rh", "Rh", "Rh", "Rh", "Sn", "Sn", "Sn", "Sn", "Sn", "Sn", "Sn", "Sn", "Sn", "Sn", "Sn", "Sn"], "cartesian_positions_angstrom": [[-9.519, 0.543, -16.546], [-2.961, 0.503, -16.537], [-16.006, 0.524, -16.62], [-2.985, 3.282, -16.122], [-16.035, 3.296, -16.167], [-9.407, 3.31, -16.064], [-0.763, 1.81, -15.507], [-13.842, 1.895, -15.427], [-5.128, 4.706, -15.396], [-11.626, 4.62, -15.383], [-18.241, 4.611, -15.377], [-7.24, 2.007, -15.273], [-8.33, 4.935, -14.242], [-16.96, 1.754, -14.199], [-15.002, 4.77, -14.146], [-10.45, 1.756, -14.04], [-3.792, 1.771, -13.993], [-2.123, 4.602, -13.844], [-12.746, 0.507, -13.459], [-19.38, 0.482, -13.372], [-6.061, 0.588, -13.345], [-19.532, 3.181, -13.351], [-1.555, 1.782, -12.371], [-4.415, 4.574, -12.175], [-13.361, 2.25, -12.058], [-5.905, 2.531, -11.941], [-11.982, 4.276, -11.889], [-18.16, 1.928, -11.867], [-9.892, 2.95, -11.754], [-7.754, 4.134, -11.716], [-16.11, 4.211, -11.646], [-18.59, 4.55, -11.597], [-15.661, 1.781, -11.609], [-1.904, 1.276, -9.976], [-9.845, 1.4, -9.882], [-3.931, 5.49, -9.936], [-11.807, 5.516, -9.829], [-7.809, 0.066, -9.82], [-5.826, 1.433, -9.796], [-13.723, 1.434, -9.748], [-15.646, 5.567, -9.717], [-19.533, 5.453, -9.629], [-17.633, 1.397, -9.582], [-1.964, 2.695, -7.954], [-9.796, 2.766, -7.874], [-3.894, 4.144, -7.929], [-7.842, 4.178, -7.874], [-5.872, 2.796, -7.842], [-13.692, 2.818, -7.812], [-11.732, 4.187, -7.832], [-17.618, 2.841, -7.729], [-15.652, 4.181, -7.766], [-0.03, 4.093, -7.727], [-11.737, 0.013, -5.869], [-7.832, -0.001, -5.889], [-3.913, -0.027, -5.923], [-0.023, 0.007, -5.848], [-15.655, 0.029, -5.842], [-13.696, 1.399, -5.875], [-9.781, 1.397, -5.891], [-5.869, 1.386, -5.893], [-1.979, 1.388, -5.914], [-17.638, 1.364, -5.852], [-9.802, 2.772, -3.921], [-5.881, 2.772, -3.921], [-1.96, 2.772, -3.921], [-17.643, 2.772, -3.921], [-13.722, 2.772, -3.921], [-11.762, 4.158, -3.921], [-7.841, 4.158, -3.921], [-3.921, 4.158, -3.921], [0.0, 4.158, -3.921], [-15.682, 4.158, -3.921], [-7.841, 0.0, -1.96], [-3.921, 0.0, -1.96], [0.0, 0.0, -1.96], [-15.682, 0.0, -1.96], [-11.762, 0.0, -1.96], [-9.802, 1.386, -1.96], [-5.881, 1.386, -1.96], [-1.96, 1.386, -1.96], [-17.643, 1.386, -1.96], [-13.722, 1.386, -1.96], [-5.881, 2.772, 0.0], [-1.96, 2.772, 0.0], [-17.643, 2.772, 0.0], [-13.722, 2.772, 0.0], [-9.802, 2.772, 0.0], [-7.841, 4.158, 0.0], [-3.921, 4.158, 0.0], [0.0, 4.158, 0.0], [-15.682, 4.158, 0.0], [-11.762, 4.158, 0.0], [-3.921, 0.0, 1.96], [0.0, 0.0, 1.96], [-15.682, 0.0, 1.96], [-11.762, 0.0, 1.96], [-7.841, 0.0, 1.96], [-5.881, 1.386, 1.96], [-1.96, 1.386, 1.96], [-17.643, 1.386, 1.96], [-13.722, 1.386, 1.96], [-9.802, 1.386, 1.96], [-1.96, 2.772, 3.921], [-17.643, 2.772, 3.921], [-13.722, 2.772, 3.921], [-9.802, 2.772, 3.921], [-5.881, 2.772, 3.921], [-3.921, 4.158, 3.921], [0.0, 4.158, 3.921], [-15.682, 4.158, 3.921], [-11.762, 4.158, 3.921], [-7.841, 4.158, 3.921], [-0.034, 0.012, 5.854], [-15.676, 0.018, 5.838], [-11.752, 0.001, 5.857], [-7.821, 0.005, 5.896], [-3.892, -0.02, 5.936], [-1.973, 1.415, 5.934], [-17.653, 1.366, 5.849], [-13.715, 1.373, 5.853], [-9.786, 1.378, 5.892], [-5.849, 1.395, 5.896], [-15.656, 4.147, 7.746], [-11.773, 4.114, 7.762], [-0.024, 4.134, 7.76], [-17.639, 2.845, 7.719], [-7.844, 4.154, 7.862], [-5.841, 2.827, 7.836], [-9.788, 2.793, 7.844], [-13.718, 2.751, 7.799], [-3.865, 4.186, 7.975], [-1.941, 2.717, 7.995], [-17.636, 1.424, 9.582], [-15.673, 5.544, 9.673], [-19.515, 5.477, 9.692], [-11.796, 5.416, 9.726], [-9.954, 1.396, 9.791], [-5.837, 1.427, 9.738], [-7.795, 0.035, 9.788], [-13.703, 1.363, 9.739], [-3.884, 5.56, 9.999], [-1.849, 1.34, 10.067], [-15.775, 1.768, 11.495], [-16.079, 4.269, 11.681], [-18.53, 4.604, 11.66], [-6.807, 4.44, 11.632], [-10.931, 4.656, 11.834], [-6.838, 1.997, 11.838], [-10.914, 2.058, 11.919], [-18.131, 1.967, 11.924], [-8.817, 0.629, 12.014], [-13.581, 1.965, 12.152], [-4.089, 4.778, 12.371], [-1.402, 1.825, 12.503], [-6.026, 0.505, 13.431], [-12.278, 0.536, 13.411], [-19.384, 3.248, 13.459], [-12.273, 3.312, 13.48], [-5.761, 3.298, 13.572], [-19.188, 0.542, 13.48], [-14.588, 4.671, 13.991], [-3.637, 1.805, 14.058], [-1.847, 4.714, 14.199], [-16.701, 1.763, 14.205], [-8.144, 4.734, 14.31], [-10.008, 1.766, 14.388], [-17.937, 4.653, 15.44], [-13.466, 1.872, 15.5], [-6.898, 1.882, 15.62], [-4.851, 4.682, 15.646], [-11.326, 4.705, 15.635], [-0.511, 1.918, 15.649], [-15.681, 3.33, 16.11], [-2.72, 0.563, 16.388], [-9.098, 3.31, 16.313], [-15.687, 0.552, 16.611], [-2.63, 3.334, 16.776], [-9.168, 0.535, 16.776], [-17.881, 1.909, 17.564], [-11.374, 1.901, 17.615], [-4.827, 1.894, 17.631], [-0.425, 4.739, 17.581], [-13.544, 4.668, 17.514], [-6.978, 4.706, 17.666], [-1.558, 1.914, 18.804], [-14.644, 1.887, 18.73], [-8.091, 1.941, 18.816], [-3.717, 4.737, 18.814], [-16.774, 4.699, 18.671], [-10.249, 4.679, 18.833], [-18.853, 3.305, 19.678], [-12.513, 3.318, 19.604], [-5.928, 3.315, 19.711], [-19.089, 0.531, 19.895], [-12.384, 0.546, 19.978], [-5.849, 0.542, 19.98], [-14.628, 4.715, 20.786], [-8.084, 4.762, 20.912], [-1.561, 4.661, 20.87], [-16.796, 1.867, 20.839], [-10.234, 1.934, 20.882], [-3.702, 1.926, 20.871], [-17.898, 4.67, 21.961], [-11.362, 4.711, 22.068], [-4.836, 4.701, 22.101], [-0.467, 1.862, 22.068], [-13.492, 1.951, 22.012], [-6.943, 1.986, 22.044]]}}, {"contact_face": "(110)", "contact_strains_percent": [6.2, -1.6], "area_angstrom2": 108.7, "formula": "Ge64Rh34Si64Sn51", "electron_barrier_eV": 0.84, "hole_barrier_eV": 0.2, "interface_energy_J_per_m2": 0.58, "rough_electron_barriers_at_the_semiconductors_upper_and_lower_faces_from_the_field_in_its_middle_eV": [0.9, 0.78], "k_mesh": [6, 2, 1], "largest_force_eV_per_angstrom": 0.075, "relaxation_settled": true, "thickest_mixed_layer_angstrom": 2.3, "contact_atoms": 85, "contact_atoms_over_3.6_angstrom_from_the_semiconductors": 48, "structure_from_the_learned_potential": {"lattice_angstrom": [[0.0, 5.545, 0.0], [-19.603, 0.0, 0.0], [-6.325, -2.653, 40.634]], "species": ["Sn", "Sn", "Sn", "Sn", "Sn", "Sn", "Sn", "Sn", "Sn", "Sn", "Sn", "Sn", "Rh", "Rh", "Rh", "Rh", "Rh", "Rh", "Rh", "Rh", "Sn", "Sn", "Sn", "Si", "Ge", "Si", "Ge", "Si", "Si", "Ge", "Ge", "Si", "Ge", "Ge", "Si", "Ge", "Si", "Ge", "Si", "Ge", "Si", "Si", "Si", "Ge", "Si", "Ge", "Si", "Si", "Ge", "Ge", "Ge", "Si", "Si", "Si", "Si", "Si", "Ge", "Ge", "Ge", "Ge", "Ge", "Si", "Si", "Si", "Si", "Si", "Ge", "Ge", "Ge", "Ge", "Ge", "Si", "Si", "Si", "Si", "Si", "Ge", "Ge", "Ge", "Ge", "Ge", "Si", "Si", "Si", "Si", "Si", "Ge", "Ge", "Ge", "Ge", "Ge", "Si", "Si", "Si", "Si", "Si", "Ge", "Ge", "Ge", "Ge", "Ge", "Si", "Si", "Si", "Si", "Si", "Ge", "Ge", "Ge", "Ge", "Ge", "Si", "Si", "Si", "Si", "Si", "Ge", "Ge", "Ge", "Ge", "Ge", "Ge", "Ge", "Ge", "Ge", "Si", "Si", "Ge", "Si", "Si", "Si", "Si", "Si", "Si", "Ge", "Ge", "Si", "Ge", "Ge", "Ge", "Si", "Ge", "Ge", "Ge", "Rh", "Rh", "Si", "Sn", "Ge", "Rh", "Si", "Ge", "Si", "Si", "Rh", "Rh", "Rh", "Rh", "Rh", "Rh", "Si", "Rh", "Sn", "Sn", "Sn", "Sn", "Sn", "Sn", "Sn", "Sn", "Sn", "Sn", "Sn", "Sn", "Sn", "Sn", "Sn", "Rh", "Rh", "Rh", "Rh", "Rh", "Rh", "Rh", "Rh", "Sn", "Sn", "Sn", "Sn", "Sn", "Sn", "Sn", "Sn", "Sn", "Sn", "Sn", "Sn", "Sn", "Sn", "Sn", "Sn", "Rh", "Rh", "Rh", "Rh", "Rh", "Rh", "Rh", "Rh", "Sn", "Sn", "Sn", "Sn"], "cartesian_positions_angstrom": [[-3.788, 2.094, -15.96], [-1.962, 5.037, -15.953], [-7.176, 1.881, -15.857], [-18.272, 5.1, -15.848], [-8.678, 4.747, -15.814], [-16.754, 2.208, -15.795], [-11.919, 4.728, -15.733], [-13.516, 2.178, -15.728], [-0.401, 2.489, -14.394], [-5.418, 4.492, -14.352], [-15.02, 4.918, -14.048], [-10.407, 2.007, -14.037], [-5.369, 1.62, -13.856], [-0.427, 5.4, -13.808], [-2.876, 3.538, -13.865], [-12.714, 0.701, -13.599], [-10.123, 4.667, -13.509], [-15.259, 2.249, -13.494], [-17.71, 3.741, -13.438], [-7.699, 3.182, -13.336], [-2.929, 0.712, -13.084], [-17.664, 0.969, -12.806], [-7.767, 0.437, -12.804], [-13.386, 2.348, -12.036], [-12.066, 4.483, -11.959], [-5.949, 2.675, -11.818], [-19.49, 4.154, -11.724], [-1.931, 2.832, -11.639], [-9.128, 3.684, -11.49], [-16.262, 3.373, -11.443], [-3.974, 4.03, -11.482], [-8.096, 5.48, -9.993], [-9.809, 1.648, -9.945], [-17.428, 1.396, -9.925], [-15.633, 5.329, -9.901], [-13.729, 1.346, -9.851], [-11.718, 0.08, -9.86], [-6.022, 1.328, -9.82], [-19.474, 5.58, -9.789], [-1.902, 1.346, -9.75], [-3.954, 0.08, -9.732], [-13.71, 2.761, -7.889], [-17.594, 2.727, -7.876], [-11.743, 4.191, -7.891], [-5.948, 2.775, -7.882], [-7.886, 4.212, -7.882], [-9.808, 2.784, -7.842], [-1.941, 2.799, -7.836], [-19.543, 4.152, -7.849], [-15.659, 4.144, -7.826], [-3.947, 4.146, -7.833], [-11.765, -0.011, -5.896], [-7.846, 0.008, -5.895], [-3.935, 0.006, -5.882], [0.014, -0.009, -5.883], [-15.665, 0.001, -5.884], [-13.704, 1.398, -5.897], [-9.808, 1.387, -5.884], [-5.895, 1.406, -5.894], [-1.952, 1.383, -5.886], [-17.631, 1.377, -5.887], [-9.802, 2.772, -3.921], [-5.881, 2.772, -3.921], [-1.96, 2.772, -3.921], [-17.643, 2.772, -3.921], [-13.722, 2.772, -3.921], [-11.762, 4.158, -3.921], [-7.841, 4.158, -3.921], [-3.921, 4.158, -3.921], [0.0, 4.158, -3.921], [-15.682, 4.158, -3.921], [-7.841, 0.0, -1.96], [-3.921, 0.0, -1.96], [0.0, 0.0, -1.96], [-15.682, 0.0, -1.96], [-11.762, 0.0, -1.96], [-9.802, 1.386, -1.96], [-5.881, 1.386, -1.96], [-1.96, 1.386, -1.96], [-17.643, 1.386, -1.96], [-13.722, 1.386, -1.96], [-5.881, 2.772, 0.0], [-1.96, 2.772, 0.0], [-17.643, 2.772, 0.0], [-13.722, 2.772, 0.0], [-9.802, 2.772, 0.0], [-7.841, 4.158, 0.0], [-3.921, 4.158, 0.0], [0.0, 4.158, 0.0], [-15.682, 4.158, 0.0], [-11.762, 4.158, 0.0], [-3.921, 0.0, 1.96], [0.0, 0.0, 1.96], [-15.682, 0.0, 1.96], [-11.762, 0.0, 1.96], [-7.841, 0.0, 1.96], [-5.881, 1.386, 1.96], [-1.96, 1.386, 1.96], [-17.643, 1.386, 1.96], [-13.722, 1.386, 1.96], [-9.802, 1.386, 1.96], [-1.96, 2.772, 3.921], [-17.643, 2.772, 3.921], [-13.722, 2.772, 3.921], [-9.802, 2.772, 3.921], [-5.881, 2.772, 3.921], [-3.921, 4.158, 3.921], [0.0, 4.158, 3.921], [-15.682, 4.158, 3.921], [-11.762, 4.158, 3.921], [-7.841, 4.158, 3.921], [-0.0, 0.01, 5.866], [-15.687, -0.017, 5.902], [-11.756, -0.016, 5.881], [-7.846, -0.009, 5.906], [-3.935, 0.031, 5.856], [-1.965, 1.395, 5.892], [-17.638, 1.392, 5.902], [-13.727, 1.366, 5.882], [-9.79, 1.39, 5.905], [-5.899, 1.408, 5.895], [-11.769, 4.065, 7.786], [-0.027, 4.148, 7.804], [-3.938, 4.198, 7.801], [-15.668, 4.13, 7.869], [-2.0, 2.816, 7.844], [-5.896, 2.826, 7.846], [-7.839, 4.2, 7.914], [-17.632, 2.781, 7.881], [-13.743, 2.687, 7.886], [-9.767, 2.744, 7.91], [-11.741, 5.528, 9.659], [-0.077, 0.124, 9.634], [-3.919, 0.101, 9.698], [-2.027, 1.539, 9.861], [-5.849, 1.49, 9.809], [-15.725, 5.434, 9.889], [-13.739, 1.298, 9.887], [-17.665, 1.38, 9.835], [-9.759, 1.326, 9.877], [-7.726, 5.515, 9.969], [-11.812, 3.919, 11.378], [-15.408, 3.824, 11.778], [-4.118, 4.776, 11.899], [-7.051, 4.396, 11.946], [-13.588, 2.374, 12.027], [-5.444, 2.509, 12.007], [-19.518, 5.002, 12.079], [-2.744, 2.664, 12.135], [-10.608, 1.928, 12.104], [-18.126, 1.728, 12.213], [-8.728, 0.522, 12.716], [-8.885, 3.279, 12.774], [-14.462, 0.623, 13.185], [-10.655, 4.636, 13.438], [-16.266, 2.079, 13.552], [-4.158, 1.045, 13.57], [-1.977, 4.82, 13.651], [-7.011, 2.183, 13.781], [-19.235, 3.076, 13.765], [-1.618, 1.61, 14.145], [-14.283, 4.093, 14.093], [-16.925, 4.882, 14.234], [-12.034, 2.402, 14.319], [-6.328, 5.125, 14.35], [-0.302, 4.778, 15.799], [-5.04, 2.36, 15.786], [-3.54, 4.951, 15.82], [-13.059, 5.404, 15.932], [-9.908, 5.148, 15.926], [-18.247, 1.813, 15.814], [-15.063, 2.378, 16.013], [-8.381, 2.185, 16.009], [-1.876, 2.087, 17.084], [-16.773, 4.756, 17.341], [-11.575, 2.392, 17.323], [-6.696, 5.071, 17.312], [-1.883, 4.919, 18.089], [-16.793, 1.87, 18.073], [-11.58, 5.122, 18.155], [-6.632, 2.342, 18.119], [-4.252, 0.878, 18.036], [-19.131, 3.424, 18.099], [-14.006, 1.117, 18.136], [-9.131, 3.7, 18.123], [-4.226, 3.62, 18.826], [-19.162, 0.708, 18.876], [-14.03, 3.802, 18.801], [-9.16, 0.94, 18.909], [-2.629, 0.882, 20.315], [-17.439, 3.506, 20.326], [-12.461, 0.905, 20.386], [-7.455, 3.779, 20.317], [-1.09, 3.513, 20.357], [-15.812, 0.704, 20.304], [-10.8, 3.623, 20.378], [-5.868, 0.889, 20.325], [-19.046, 0.764, 21.863], [-14.264, 3.552, 21.771], [-9.14, 1.017, 21.868], [-4.207, 3.689, 21.804], [-19.06, 3.542, 22.619], [-14.242, 0.716, 22.564], [-9.045, 3.859, 22.547], [-4.218, 0.944, 22.586], [-1.83, 5.016, 22.6], [-16.666, 2.106, 22.587], [-11.823, 4.782, 22.591], [-6.623, 2.379, 22.525], [-1.83, 2.262, 23.488], [-16.664, 4.878, 23.484], [-11.866, 2.053, 23.3], [-6.644, 5.185, 23.299]]}, "structure_relaxed_in_r2scan": {"lattice_angstrom": [[0.0, 5.545, 0.0], [-19.603, 0.0, 0.0], [-6.323, -2.661, 40.544]], "species": ["Sn", "Sn", "Sn", "Sn", "Sn", "Sn", "Sn", "Sn", "Sn", "Sn", "Sn", "Sn", "Rh", "Rh", "Rh", "Rh", "Rh", "Rh", "Rh", "Rh", "Sn", "Sn", "Sn", "Si", "Ge", "Si", "Ge", "Si", "Si", "Ge", "Ge", "Si", "Ge", "Ge", "Si", "Ge", "Si", "Ge", "Si", "Ge", "Si", "Si", "Si", "Ge", "Si", "Ge", "Si", "Si", "Ge", "Ge", "Ge", "Si", "Si", "Si", "Si", "Si", "Ge", "Ge", "Ge", "Ge", "Ge", "Si", "Si", "Si", "Si", "Si", "Ge", "Ge", "Ge", "Ge", "Ge", "Si", "Si", "Si", "Si", "Si", "Ge", "Ge", "Ge", "Ge", "Ge", "Si", "Si", "Si", "Si", "Si", "Ge", "Ge", "Ge", "Ge", "Ge", "Si", "Si", "Si", "Si", "Si", "Ge", "Ge", "Ge", "Ge", "Ge", "Si", "Si", "Si", "Si", "Si", "Ge", "Ge", "Ge", "Ge", "Ge", "Si", "Si", "Si", "Si", "Si", "Ge", "Ge", "Ge", "Ge", "Ge", "Ge", "Ge", "Ge", "Ge", "Si", "Si", "Ge", "Si", "Si", "Si", "Si", "Si", "Si", "Ge", "Ge", "Si", "Ge", "Ge", "Ge", "Si", "Ge", "Ge", "Ge", "Rh", "Rh", "Si", "Sn", "Ge", "Rh", "Si", "Ge", "Si", "Si", "Rh", "Rh", "Rh", "Rh", "Rh", "Rh", "Si", "Rh", "Sn", "Sn", "Sn", "Sn", "Sn", "Sn", "Sn", "Sn", "Sn", "Sn", "Sn", "Sn", "Sn", "Sn", "Sn", "Rh", "Rh", "Rh", "Rh", "Rh", "Rh", "Rh", "Rh", "Sn", "Sn", "Sn", "Sn", "Sn", "Sn", "Sn", "Sn", "Sn", "Sn", "Sn", "Sn", "Sn", "Sn", "Sn", "Sn", "Rh", "Rh", "Rh", "Rh", "Rh", "Rh", "Rh", "Rh", "Sn", "Sn", "Sn", "Sn"], "cartesian_positions_angstrom": [[-3.754, 2.121, -15.944], [-2.011, 5.031, -15.94], [-7.227, 1.862, -15.808], [-18.241, 5.112, -15.816], [-8.679, 4.764, -15.777], [-16.75, 2.202, -15.76], [-11.938, 4.702, -15.724], [-13.477, 2.187, -15.719], [-0.404, 2.517, -14.393], [-5.416, 4.473, -14.334], [-15.022, 4.947, -13.993], [-10.426, 1.986, -13.99], [-5.323, 1.612, -13.856], [-0.473, 5.413, -13.807], [-2.88, 3.528, -13.807], [-12.72, 0.704, -13.574], [-10.165, 4.635, -13.496], [-15.218, 2.284, -13.487], [-17.726, 3.757, -13.442], [-7.668, 3.181, -13.32], [-2.929, 0.704, -13.072], [-17.662, 0.996, -12.796], [-7.782, 0.419, -12.792], [-13.368, 2.368, -12.013], [-12.066, 4.469, -11.932], [-5.928, 2.658, -11.821], [-19.474, 4.159, -11.729], [-1.897, 2.841, -11.6], [-9.127, 3.668, -11.474], [-16.251, 3.384, -11.434], [-3.967, 4.014, -11.457], [-8.097, 5.45, -9.99], [-9.796, 1.644, -9.94], [-17.451, 1.422, -9.932], [-15.659, 5.341, -9.887], [-13.741, 1.339, -9.856], [-11.716, 0.082, -9.85], [-6.015, 1.314, -9.82], [-19.484, 5.583, -9.786], [-1.911, 1.336, -9.731], [-3.953, 0.071, -9.714], [-13.712, 2.757, -7.887], [-17.597, 2.735, -7.855], [-11.743, 4.193, -7.887], [-5.947, 2.768, -7.874], [-7.886, 4.204, -7.86], [-9.811, 2.781, -7.836], [-1.94, 2.795, -7.826], [-19.55, 4.151, -7.85], [-15.658, 4.145, -7.821], [-3.947, 4.13, -7.829], [-11.769, -0.009, -5.89], [-7.846, 0.014, -5.885], [-3.936, 0.003, -5.88], [0.013, -0.01, -5.882], [-15.666, 0.005, -5.876], [-13.706, 1.4, -5.895], [-9.812, 1.385, -5.88], [-5.896, 1.403, -5.888], [-1.955, 1.378, -5.881], [-17.634, 1.374, -5.884], [-9.802, 2.772, -3.921], [-5.881, 2.772, -3.921], [-1.96, 2.772, -3.921], [-17.643, 2.772, -3.921], [-13.722, 2.772, -3.921], [-11.762, 4.158, -3.921], [-7.841, 4.158, -3.921], [-3.921, 4.158, -3.921], [0.0, 4.158, -3.921], [-15.682, 4.158, -3.921], [-7.841, 0.0, -1.96], [-3.921, 0.0, -1.96], [0.0, 0.0, -1.96], [-15.682, 0.0, -1.96], [-11.762, 0.0, -1.96], [-9.802, 1.386, -1.96], [-5.881, 1.386, -1.96], [-1.96, 1.386, -1.96], [-17.643, 1.386, -1.96], [-13.722, 1.386, -1.96], [-5.881, 2.772, 0.0], [-1.96, 2.772, 0.0], [-17.643, 2.772, 0.0], [-13.722, 2.772, 0.0], [-9.802, 2.772, 0.0], [-7.841, 4.158, 0.0], [-3.921, 4.158, 0.0], [0.0, 4.158, 0.0], [-15.682, 4.158, 0.0], [-11.762, 4.158, 0.0], [-3.921, 0.0, 1.96], [0.0, 0.0, 1.96], [-15.682, 0.0, 1.96], [-11.762, 0.0, 1.96], [-7.841, 0.0, 1.96], [-5.881, 1.386, 1.96], [-1.96, 1.386, 1.96], [-17.643, 1.386, 1.96], [-13.722, 1.386, 1.96], [-9.802, 1.386, 1.96], [-1.96, 2.772, 3.921], [-17.643, 2.772, 3.921], [-13.722, 2.772, 3.921], [-9.802, 2.772, 3.921], [-5.881, 2.772, 3.921], [-3.921, 4.158, 3.921], [0.0, 4.158, 3.921], [-15.682, 4.158, 3.921], [-11.762, 4.158, 3.921], [-7.841, 4.158, 3.921], [-0.0, 0.016, 5.86], [-15.684, -0.014, 5.897], [-11.757, -0.011, 5.871], [-7.846, -0.004, 5.904], [-3.937, 0.032, 5.858], [-1.97, 1.395, 5.896], [-17.64, 1.392, 5.9], [-13.728, 1.366, 5.889], [-9.79, 1.389, 5.907], [-5.9, 1.412, 5.896], [-11.774, 4.063, 7.768], [-0.025, 4.144, 7.782], [-3.931, 4.213, 7.811], [-15.669, 4.131, 7.863], [-1.997, 2.825, 7.845], [-5.886, 2.833, 7.847], [-7.844, 4.206, 7.912], [-17.634, 2.785, 7.869], [-13.743, 2.686, 7.896], [-9.771, 2.748, 7.908], [-11.754, 5.506, 9.646], [-0.076, 0.09, 9.629], [-3.908, 0.116, 9.705], [-2.01, 1.538, 9.86], [-5.856, 1.499, 9.812], [-15.724, 5.469, 9.86], [-13.724, 1.309, 9.919], [-17.68, 1.386, 9.834], [-9.78, 1.334, 9.881], [-7.747, 5.543, 9.953], [-11.832, 3.938, 11.421], [-15.41, 3.891, 11.781], [-4.073, 4.758, 11.907], [-7.128, 4.365, 11.918], [-13.62, 2.424, 12.066], [-5.396, 2.524, 12.002], [-19.493, 5.007, 12.091], [-2.706, 2.649, 12.135], [-10.628, 1.912, 12.137], [-18.134, 1.726, 12.205], [-8.742, 0.501, 12.701], [-8.906, 3.246, 12.801], [-14.482, 0.633, 13.186], [-10.657, 4.616, 13.467], [-16.272, 2.139, 13.521], [-4.159, 1.048, 13.555], [-1.999, 4.806, 13.618], [-6.99, 2.202, 13.769], [-19.312, 3.041, 13.742], [-1.663, 1.607, 14.219], [-14.252, 4.138, 14.149], [-16.925, 4.907, 14.21], [-12.04, 2.454, 14.392], [-6.362, 5.118, 14.315], [-0.283, 4.803, 15.753], [-5.044, 2.358, 15.8], [-3.569, 4.932, 15.802], [-13.038, 5.432, 15.983], [-9.9, 5.148, 15.949], [-18.247, 1.804, 15.778], [-15.046, 2.353, 15.984], [-8.399, 2.161, 15.979], [-1.896, 2.102, 17.03], [-16.76, 4.741, 17.291], [-11.518, 2.408, 17.34], [-6.714, 5.054, 17.248], [-1.867, 4.884, 18.009], [-16.784, 1.845, 18.037], [-11.56, 5.152, 18.196], [-6.642, 2.297, 18.1], [-4.25, 0.845, 18.024], [-19.1, 3.412, 18.021], [-14.014, 1.134, 18.202], [-9.1, 3.686, 18.148], [-4.241, 3.609, 18.823], [-19.152, 0.696, 18.845], [-14.007, 3.814, 18.8], [-9.137, 0.912, 18.894], [-2.599, 0.89, 20.264], [-17.404, 3.534, 20.289], [-12.394, 0.947, 20.392], [-7.427, 3.817, 20.29], [-1.074, 3.471, 20.301], [-15.84, 0.672, 20.282], [-10.796, 3.601, 20.376], [-5.881, 0.837, 20.288], [-19.023, 0.736, 21.776], [-14.29, 3.553, 21.728], [-9.107, 1.039, 21.853], [-4.173, 3.675, 21.758], [-19.046, 3.538, 22.528], [-14.228, 0.735, 22.482], [-9.012, 3.895, 22.475], [-4.202, 0.918, 22.496], [-1.807, 5.025, 22.576], [-16.673, 2.083, 22.557], [-11.838, 4.752, 22.597], [-6.612, 2.359, 22.51], [-1.813, 2.26, 23.48], [-16.641, 4.871, 23.475], [-11.912, 2.056, 23.297], [-6.595, 5.163, 23.273]]}}, {"contact_face": "(101)", "contact_strains_percent": [5.2, -0.4], "area_angstrom2": 87.0, "formula": "Ge50Rh26Si50Sn45", "electron_barrier_eV": 0.75, "hole_barrier_eV": 0.29, "interface_energy_J_per_m2": 0.85, "k_mesh": [6, 2, 1], "largest_force_eV_per_angstrom": 0.06, "relaxation_settled": true, "thickest_mixed_layer_angstrom": 0.3, "contact_atoms": 71, "contact_atoms_over_3.6_angstrom_from_the_semiconductors": 46, "structure_from_the_learned_potential": {"lattice_angstrom": [[0.0, 5.545, 0.0], [-15.682, 0.0, 0.0], [-2.923, 2.548, 40.751]], "species": ["Sn", "Sn", "Sn", "Rh", "Rh", "Rh", "Sn", "Sn", "Sn", "Sn", "Sn", "Rh", "Sn", "Rh", "Rh", "Sn", "Sn", "Sn", "Rh", "Si", "Si", "Ge", "Ge", "Ge", "Si", "Si", "Ge", "Ge", "Ge", "Si", "Si", "Si", "Ge", "Si", "Ge", "Si", "Si", "Ge", "Si", "Ge", "Ge", "Ge", "Si", "Si", "Si", "Si", "Si", "Ge", "Ge", "Ge", "Ge", "Si", "Si", "Si", "Si", "Ge", "Ge", "Ge", "Ge", "Si", "Si", "Si", "Si", "Ge", "Ge", "Ge", "Ge", "Si", "Si", "Si", "Si", "Ge", "Ge", "Ge", "Ge", "Si", "Si", "Si", "Si", "Ge", "Ge", "Ge", "Ge", "Si", "Si", "Si", "Si", "Ge", "Ge", "Ge", "Ge", "Si", "Si", "Si", "Si", "Ge", "Ge", "Ge", "Ge", "Ge", "Ge", "Ge", "Si", "Si", "Ge", "Si", "Si", "Ge", "Si", "Si", "Ge", "Si", "Ge", "Ge", "Si", "Si", "Rh", "Ge", "Si", "Sn", "Ge", "Rh", "Rh", "Rh", "Sn", "Sn", "Sn", "Sn", "Sn", "Rh", "Rh", "Rh", "Sn", "Sn", "Sn", "Sn", "Sn", "Sn", "Rh", "Rh", "Rh", "Sn", "Sn", "Sn", "Sn", "Sn", "Sn", "Rh", "Rh", "Rh", "Sn", "Sn", "Sn", "Sn", "Sn", "Sn", "Rh", "Rh", "Rh", "Sn", "Sn", "Sn", "Sn", "Sn", "Sn", "Rh", "Rh", "Rh", "Sn", "Sn", "Sn"], "cartesian_positions_angstrom": [[-1.305, 0.355, -16.72], [-11.846, 1.898, -16.558], [-6.538, 3.735, -16.536], [-0.505, 3.101, -16.269], [-5.789, 1.032, -16.191], [-11.182, 4.629, -16.136], [-8.671, 0.703, -15.938], [-3.469, 2.861, -15.725], [-13.905, 4.572, -15.733], [-9.435, 3.415, -14.521], [-14.762, 1.62, -14.418], [-7.169, 4.818, -14.239], [-4.071, 5.426, -14.213], [-1.778, 1.503, -14.212], [-12.442, 2.868, -14.075], [-0.933, 4.523, -14.002], [-6.518, 1.972, -13.807], [-11.512, 0.371, -13.694], [-9.02, 1.126, -13.288], [-2.014, 2.48, -12.021], [-13.651, 2.742, -11.968], [-7.919, 4.5, -11.812], [-3.841, 4.142, -11.796], [-11.648, 4.072, -11.72], [-9.612, 2.74, -11.687], [-5.932, 3.056, -11.593], [-0.039, 3.883, -11.614], [-13.701, 1.338, -9.967], [-1.98, 1.352, -9.882], [-0.013, 5.518, -9.879], [-3.924, 5.534, -9.844], [-11.732, 5.535, -9.809], [-5.866, 1.435, -9.793], [-7.837, 0.097, -9.734], [-9.799, 1.424, -9.7], [-13.724, 2.733, -7.943], [-1.952, 2.763, -7.913], [-15.669, 4.155, -7.889], [-5.859, 2.777, -7.813], [-3.908, 4.167, -7.858], [-7.821, 4.164, -7.833], [-11.782, 4.161, -7.838], [-9.81, 2.813, -7.777], [-11.784, 0.006, -5.88], [-7.835, 0.003, -5.876], [-3.901, 0.001, -5.888], [0.004, -0.014, -5.904], [-13.733, 1.4, -5.916], [-9.805, 1.378, -5.864], [-5.868, 1.379, -5.868], [-1.945, 1.398, -5.912], [-9.802, 2.772, -3.921], [-5.881, 2.772, -3.921], [-1.96, 2.772, -3.921], [-13.722, 2.772, -3.921], [-11.762, 4.158, -3.921], [-7.841, 4.158, -3.921], [-3.921, 4.158, -3.921], [0.0, 4.158, -3.921], [-7.841, 0.0, -1.96], [-3.921, 0.0, -1.96], [0.0, 0.0, -1.96], [-11.762, 0.0, -1.96], [-9.802, 1.386, -1.96], [-5.881, 1.386, -1.96], [-1.96, 1.386, -1.96], [-13.722, 1.386, -1.96], [-5.881, 2.772, 0.0], [-1.96, 2.772, 0.0], [-13.722, 2.772, 0.0], [-9.802, 2.772, 0.0], [-7.841, 4.158, 0.0], [-3.921, 4.158, 0.0], [0.0, 4.158, 0.0], [-11.762, 4.158, 0.0], [-3.921, 0.0, 1.96], [0.0, 0.0, 1.96], [-11.762, 0.0, 1.96], [-7.841, 0.0, 1.96], [-5.881, 1.386, 1.96], [-1.96, 1.386, 1.96], [-13.722, 1.386, 1.96], [-9.802, 1.386, 1.96], [-1.96, 2.772, 3.921], [-13.722, 2.772, 3.921], [-9.802, 2.772, 3.921], [-5.881, 2.772, 3.921], [-3.921, 4.158, 3.921], [0.0, 4.158, 3.921], [-11.762, 4.158, 3.921], [-7.841, 4.158, 3.921], [-0.012, 0.009, 5.848], [-11.765, 0.012, 5.876], [-7.827, -0.026, 5.936], [-3.938, -0.009, 5.904], [-1.972, 1.387, 5.894], [-13.736, 1.38, 5.866], [-9.783, 1.378, 5.869], [-5.885, 1.403, 5.929], [-11.812, 4.122, 7.793], [0.001, 4.193, 7.801], [-3.902, 4.137, 7.871], [-13.746, 2.76, 7.826], [-1.941, 2.794, 7.848], [-7.83, 4.145, 7.947], [-5.879, 2.746, 7.963], [-9.825, 2.779, 7.831], [-9.926, 1.108, 9.554], [-0.052, 0.15, 9.665], [-3.768, 5.597, 9.76], [-13.733, 1.413, 9.799], [-11.922, 5.332, 9.87], [-5.817, 1.252, 9.866], [-1.929, 1.612, 9.925], [-7.822, 5.389, 10.074], [-10.154, 3.201, 10.913], [-11.673, 1.545, 11.656], [-7.903, 3.444, 11.776], [-13.662, 2.898, 11.763], [-0.147, 4.26, 11.778], [-3.193, 4.721, 11.948], [-11.836, 4.328, 12.001], [-7.063, 1.08, 12.082], [-2.06, 2.553, 12.224], [-4.668, 2.197, 12.384], [-9.584, 0.35, 12.643], [-0.153, 1.102, 13.512], [-5.457, 4.786, 13.721], [-10.598, 2.926, 13.949], [-3.147, 0.651, 14.039], [-8.077, 4.494, 14.195], [-13.313, 2.615, 14.073], [-12.713, 5.528, 14.265], [-7.443, 1.828, 14.63], [-2.264, 3.567, 14.627], [-15.198, 3.771, 15.709], [-10.068, 5.583, 15.882], [-4.783, 1.887, 15.881], [-14.59, 0.958, 16.056], [-9.316, 2.848, 16.306], [-4.105, 4.681, 16.254], [-12.187, 2.567, 16.636], [-6.91, 4.463, 16.654], [-1.672, 0.743, 16.448], [-12.94, 5.148, 17.9], [-7.699, 1.449, 17.991], [-2.435, 3.307, 17.908], [-10.557, 1.171, 18.328], [-5.277, 3.07, 18.328], [-0.034, 4.922, 18.237], [-9.821, 3.998, 18.715], [-4.56, 0.33, 18.68], [-15.032, 2.161, 18.561], [-12.401, 2.24, 20.038], [-7.132, 4.14, 20.062], [-1.877, 0.471, 19.978], [-11.686, 5.033, 20.416], [-6.419, 1.396, 20.397], [-1.158, 3.265, 20.334], [-9.257, 1.124, 20.77], [-3.998, 3.038, 20.729], [-14.484, 4.822, 20.711], [-9.998, 3.679, 22.104], [-4.785, 5.608, 22.118], [-15.26, 1.821, 22.094], [-7.587, 5.353, 22.518], [-2.342, 1.686, 22.421], [-12.923, 3.356, 22.482], [-6.898, 2.584, 22.837], [-1.656, 4.45, 22.783], [-12.185, 0.603, 22.873]]}, "structure_relaxed_in_r2scan": {"lattice_angstrom": [[0.0, 5.545, 0.0], [-15.682, 0.0, 0.0], [-2.893, 2.631, 40.668]], "species": ["Sn", "Sn", "Sn", "Rh", "Rh", "Rh", "Sn", "Sn", "Sn", "Sn", "Sn", "Rh", "Sn", "Rh", "Rh", "Sn", "Sn", "Sn", "Rh", "Si", "Si", "Ge", "Ge", "Ge", "Si", "Si", "Ge", "Ge", "Ge", "Si", "Si", "Si", "Ge", "Si", "Ge", "Si", "Si", "Ge", "Si", "Ge", "Ge", "Ge", "Si", "Si", "Si", "Si", "Si", "Ge", "Ge", "Ge", "Ge", "Si", "Si", "Si", "Si", "Ge", "Ge", "Ge", "Ge", "Si", "Si", "Si", "Si", "Ge", "Ge", "Ge", "Ge", "Si", "Si", "Si", "Si", "Ge", "Ge", "Ge", "Ge", "Si", "Si", "Si", "Si", "Ge", "Ge", "Ge", "Ge", "Si", "Si", "Si", "Si", "Ge", "Ge", "Ge", "Ge", "Si", "Si", "Si", "Si", "Ge", "Ge", "Ge", "Ge", "Ge", "Ge", "Ge", "Si", "Si", "Ge", "Si", "Si", "Ge", "Si", "Si", "Ge", "Si", "Ge", "Ge", "Si", "Si", "Rh", "Ge", "Si", "Sn", "Ge", "Rh", "Rh", "Rh", "Sn", "Sn", "Sn", "Sn", "Sn", "Rh", "Rh", "Rh", "Sn", "Sn", "Sn", "Sn", "Sn", "Sn", "Rh", "Rh", "Rh", "Sn", "Sn", "Sn", "Sn", "Sn", "Sn", "Rh", "Rh", "Rh", "Sn", "Sn", "Sn", "Sn", "Sn", "Sn", "Rh", "Rh", "Rh", "Sn", "Sn", "Sn", "Sn", "Sn", "Sn", "Rh", "Rh", "Rh", "Sn", "Sn", "Sn"], "cartesian_positions_angstrom": [[-1.308, 0.318, -16.683], [-11.816, 1.91, -16.532], [-6.513, 3.673, -16.524], [-0.49, 3.083, -16.237], [-5.934, 0.917, -16.231], [-11.126, 4.596, -16.084], [-8.689, 0.657, -15.917], [-3.327, 2.98, -15.714], [-13.886, 4.587, -15.741], [-9.408, 3.372, -14.497], [-14.766, 1.607, -14.416], [-7.177, 4.797, -14.201], [-4.042, 5.483, -14.154], [-1.771, 1.518, -14.16], [-12.471, 2.898, -13.975], [-0.894, 4.519, -13.966], [-6.442, 1.901, -13.81], [-11.483, 0.416, -13.714], [-8.982, 1.11, -13.246], [-2.017, 2.482, -11.989], [-13.667, 2.788, -11.908], [-7.872, 4.45, -11.796], [-3.856, 4.12, -11.775], [-11.638, 4.106, -11.698], [-9.613, 2.76, -11.675], [-5.929, 2.982, -11.557], [-0.068, 3.906, -11.57], [-13.706, 1.369, -9.936], [-2.003, 1.36, -9.853], [-0.016, 5.549, -9.842], [-3.929, 5.508, -9.812], [-11.749, 5.553, -9.781], [-5.861, 1.41, -9.746], [-7.836, 0.083, -9.729], [-9.807, 1.412, -9.704], [-13.731, 2.76, -7.922], [-1.958, 2.77, -7.892], [-15.679, 4.169, -7.87], [-5.868, 2.772, -7.788], [-3.921, 4.155, -7.834], [-7.83, 4.156, -7.832], [-11.783, 4.165, -7.828], [-9.816, 2.811, -7.781], [-11.783, 0.011, -5.874], [-7.842, 0.002, -5.875], [-3.909, 0.002, -5.88], [-0.0, -0.006, -5.892], [-13.736, 1.402, -5.913], [-9.81, 1.38, -5.864], [-5.878, 1.373, -5.857], [-1.953, 1.397, -5.903], [-9.802, 2.772, -3.921], [-5.881, 2.772, -3.921], [-1.96, 2.772, -3.921], [-13.722, 2.772, -3.921], [-11.762, 4.158, -3.921], [-7.841, 4.158, -3.921], [-3.921, 4.158, -3.921], [0.0, 4.158, -3.921], [-7.841, 0.0, -1.96], [-3.921, 0.0, -1.96], [0.0, 0.0, -1.96], [-11.762, 0.0, -1.96], [-9.802, 1.386, -1.96], [-5.881, 1.386, -1.96], [-1.96, 1.386, -1.96], [-13.722, 1.386, -1.96], [-5.881, 2.772, 0.0], [-1.96, 2.772, 0.0], [-13.722, 2.772, 0.0], [-9.802, 2.772, 0.0], [-7.841, 4.158, 0.0], [-3.921, 4.158, 0.0], [0.0, 4.158, 0.0], [-11.762, 4.158, 0.0], [-3.921, 0.0, 1.96], [0.0, 0.0, 1.96], [-11.762, 0.0, 1.96], [-7.841, 0.0, 1.96], [-5.881, 1.386, 1.96], [-1.96, 1.386, 1.96], [-13.722, 1.386, 1.96], [-9.802, 1.386, 1.96], [-1.96, 2.772, 3.921], [-13.722, 2.772, 3.921], [-9.802, 2.772, 3.921], [-5.881, 2.772, 3.921], [-3.921, 4.158, 3.921], [0.0, 4.158, 3.921], [-11.762, 4.158, 3.921], [-7.841, 4.158, 3.921], [-0.008, 0.01, 5.851], [-11.786, 0.03, 5.863], [-7.828, -0.022, 5.932], [-3.951, -0.004, 5.898], [-1.974, 1.378, 5.888], [-13.745, 1.398, 5.872], [-9.795, 1.367, 5.837], [-5.898, 1.41, 5.942], [-11.817, 4.185, 7.8], [-0.012, 4.193, 7.804], [-3.922, 4.118, 7.846], [-13.743, 2.789, 7.825], [-1.954, 2.786, 7.832], [-7.863, 4.148, 7.95], [-5.907, 2.74, 7.993], [-9.866, 2.82, 7.723], [-9.966, 1.296, 9.519], [-0.073, 0.137, 9.67], [-3.774, 5.567, 9.731], [-13.751, 1.424, 9.799], [-11.915, 5.375, 9.892], [-5.859, 1.166, 9.863], [-1.956, 1.608, 9.902], [-8.026, 5.448, 10.02], [-9.984, 3.204, 11.046], [-11.655, 1.568, 11.641], [-7.77, 3.304, 11.975], [-13.659, 2.915, 11.742], [-0.127, 4.255, 11.797], [-3.136, 4.691, 11.9], [-11.81, 4.311, 11.985], [-7.061, 0.729, 12.097], [-2.077, 2.529, 12.194], [-4.702, 2.14, 12.331], [-9.614, 0.24, 12.602], [-0.208, 1.06, 13.534], [-5.457, 4.641, 13.74], [-10.579, 2.891, 13.946], [-3.132, 0.592, 13.959], [-8.084, 4.478, 14.296], [-13.262, 2.618, 14.062], [-12.701, 5.517, 14.278], [-7.45, 1.767, 14.638], [-2.236, 3.562, 14.618], [-15.178, 3.744, 15.689], [-10.129, 5.554, 15.889], [-4.794, 1.874, 15.821], [-14.6, 0.979, 16.04], [-9.358, 2.854, 16.299], [-4.122, 4.691, 16.233], [-12.16, 2.565, 16.65], [-6.901, 4.474, 16.711], [-1.688, 0.742, 16.426], [-12.919, 5.123, 17.852], [-7.684, 1.43, 17.967], [-2.436, 3.268, 17.873], [-10.482, 1.163, 18.341], [-5.226, 3.041, 18.306], [0.001, 4.912, 18.194], [-9.787, 4.014, 18.718], [-4.514, 0.356, 18.666], [-15.016, 2.152, 18.548], [-12.412, 2.241, 19.969], [-7.124, 4.145, 20.034], [-1.873, 0.472, 19.936], [-11.743, 5.059, 20.358], [-6.419, 1.424, 20.378], [-1.154, 3.313, 20.288], [-9.193, 1.156, 20.758], [-3.964, 3.086, 20.71], [-14.478, 4.869, 20.687], [-10.002, 3.684, 22.005], [-4.724, 5.628, 22.052], [-15.199, 1.828, 22.029], [-7.494, 5.337, 22.527], [-2.254, 1.728, 22.378], [-12.873, 3.359, 22.422], [-6.857, 2.621, 22.82], [-1.591, 4.463, 22.778], [-12.083, 0.65, 22.813]]}}, {"contact_face": "(101)", "contact_strains_percent": [3.6, -5.2], "area_angstrom2": 108.7, "formula": "Ge65Rh25Si65Sn46", "electron_barrier_eV": 0.74, "hole_barrier_eV": 0.29, "interface_energy_J_per_m2": 0.86, "k_mesh": [6, 2, 1], "largest_force_eV_per_angstrom": 0.05, "relaxation_settled": true, "thickest_mixed_layer_angstrom": 0.0, "contact_atoms": 71, "contact_atoms_over_3.6_angstrom_from_the_semiconductors": 48, "structure_from_the_learned_potential": {"lattice_angstrom": [[0.0, 5.545, 0.0], [-19.603, 0.0, 0.0], [-0.043, -1.003, 38.734]], "species": ["Sn", "Sn", "Sn", "Sn", "Rh", "Rh", "Rh", "Rh", "Sn", "Sn", "Sn", "Sn", "Sn", "Sn", "Sn", "Rh", "Rh", "Rh", "Sn", "Sn", "Sn", "Rh", "Sn", "Rh", "Ge", "Si", "Si", "Ge", "Si", "Ge", "Ge", "Si", "Si", "Ge", "Ge", "Si", "Si", "Ge", "Si", "Si", "Ge", "Ge", "Ge", "Si", "Si", "Si", "Ge", "Si", "Ge", "Ge", "Si", "Si", "Ge", "Ge", "Si", "Si", "Si", "Si", "Si", "Ge", "Ge", "Ge", "Ge", "Ge", "Si", "Si", "Si", "Si", "Si", "Ge", "Ge", "Ge", "Ge", "Ge", "Si", "Si", "Si", "Si", "Si", "Ge", "Ge", "Ge", "Ge", "Ge", "Si", "Si", "Si", "Si", "Si", "Ge", "Ge", "Ge", "Ge", "Ge", "Si", "Si", "Si", "Si", "Si", "Ge", "Ge", "Ge", "Ge", "Ge", "Si", "Si", "Si", "Si", "Si", "Ge", "Ge", "Ge", "Ge", "Ge", "Si", "Si", "Si", "Si", "Si", "Ge", "Ge", "Ge", "Ge", "Ge", "Ge", "Ge", "Ge", "Si", "Si", "Ge", "Ge", "Si", "Si", "Si", "Si", "Ge", "Si", "Ge", "Si", "Ge", "Si", "Si", "Ge", "Ge", "Ge", "Si", "Ge", "Si", "Ge", "Ge", "Si", "Ge", "Si", "Si", "Sn", "Sn", "Sn", "Sn", "Rh", "Rh", "Rh", "Rh", "Sn", "Sn", "Sn", "Sn", "Sn", "Sn", "Sn", "Rh", "Rh", "Rh", "Rh", "Sn", "Sn", "Sn", "Sn", "Sn", "Sn", "Sn", "Sn", "Rh", "Rh", "Rh", "Rh", "Sn", "Sn", "Sn", "Sn", "Sn", "Sn", "Sn", "Sn", "Rh", "Rh", "Rh", "Rh", "Sn", "Sn", "Sn", "Sn"], "cartesian_positions_angstrom": [[-10.946, 0.734, -16.655], [-1.044, 3.606, -16.515], [-6.026, 5.013, -16.485], [-15.709, 2.256, -16.181], [-0.3, 0.747, -16.163], [-15.096, 5.106, -16.168], [-10.226, 3.549, -16.151], [-5.338, 2.3, -16.076], [-3.015, 0.905, -15.794], [-7.979, 2.186, -15.689], [-12.96, 3.581, -15.642], [-17.64, 4.917, -15.533], [-18.394, 2.298, -14.478], [-3.732, 3.741, -14.392], [-8.811, 5.124, -14.326], [-11.477, 5.261, -14.202], [-1.443, 2.408, -14.146], [-6.462, 3.958, -13.98], [-13.727, 1.087, -13.916], [-10.545, 2.137, -13.864], [-0.766, 5.235, -13.694], [-16.336, 0.845, -13.687], [-5.73, 1.034, -13.613], [-3.203, 0.508, -13.122], [-15.77, 4.448, -12.08], [-17.223, 2.453, -11.985], [-13.81, 2.939, -11.907], [-11.842, 4.385, -11.904], [-2.129, 2.408, -11.834], [-7.845, 4.182, -11.772], [-19.494, 3.634, -11.766], [-5.791, 2.927, -11.751], [-9.889, 2.997, -11.545], [-3.732, 4.204, -11.519], [-13.807, 1.507, -9.907], [-19.537, 5.374, -9.914], [-15.656, 5.493, -9.88], [-17.605, 1.304, -9.863], [-11.859, 0.103, -9.865], [-7.824, 0.091, -9.869], [-5.849, 1.447, -9.805], [-9.844, 1.404, -9.786], [-1.877, 1.254, -9.753], [-3.906, 5.569, -9.626], [-17.623, 2.725, -7.899], [-13.732, 2.779, -7.873], [-11.798, 4.209, -7.903], [-1.905, 2.742, -7.852], [-7.845, 4.209, -7.889], [-15.676, 4.152, -7.878], [-9.821, 2.823, -7.853], [-5.9, 2.79, -7.823], [-19.556, 4.137, -7.854], [-3.903, 4.108, -7.756], [-11.768, 0.004, -5.899], [-7.859, 0.008, -5.892], [-3.911, 0.006, -5.855], [0.023, -0.012, -5.892], [-15.681, -0.012, -5.9], [-13.724, 1.393, -5.899], [-9.812, 1.412, -5.894], [-5.891, 1.38, -5.878], [-1.935, 1.378, -5.878], [-17.627, 1.387, -5.895], [-9.802, 2.772, -3.921], [-5.881, 2.772, -3.921], [-1.96, 2.772, -3.921], [-17.643, 2.772, -3.921], [-13.722, 2.772, -3.921], [-11.762, 4.158, -3.921], [-7.841, 4.158, -3.921], [-3.921, 4.158, -3.921], [0.0, 4.158, -3.921], [-15.682, 4.158, -3.921], [-7.841, 0.0, -1.96], [-3.921, 0.0, -1.96], [0.0, 0.0, -1.96], [-15.682, 0.0, -1.96], [-11.762, 0.0, -1.96], [-9.802, 1.386, -1.96], [-5.881, 1.386, -1.96], [-1.96, 1.386, -1.96], [-17.643, 1.386, -1.96], [-13.722, 1.386, -1.96], [-5.881, 2.772, 0.0], [-1.96, 2.772, 0.0], [-17.643, 2.772, 0.0], [-13.722, 2.772, 0.0], [-9.802, 2.772, 0.0], [-7.841, 4.158, 0.0], [-3.921, 4.158, 0.0], [0.0, 4.158, 0.0], [-15.682, 4.158, 0.0], [-11.762, 4.158, 0.0], [-3.921, 0.0, 1.96], [0.0, 0.0, 1.96], [-15.682, 0.0, 1.96], [-11.762, 0.0, 1.96], [-7.841, 0.0, 1.96], [-5.881, 1.386, 1.96], [-1.96, 1.386, 1.96], [-17.643, 1.386, 1.96], [-13.722, 1.386, 1.96], [-9.802, 1.386, 1.96], [-1.96, 2.772, 3.921], [-17.643, 2.772, 3.921], [-13.722, 2.772, 3.921], [-9.802, 2.772, 3.921], [-5.881, 2.772, 3.921], [-3.921, 4.158, 3.921], [0.0, 4.158, 3.921], [-15.682, 4.158, 3.921], [-11.762, 4.158, 3.921], [-7.841, 4.158, 3.921], [-0.017, -0.011, 5.901], [-15.695, -0.003, 5.885], [-11.756, 0.012, 5.868], [-7.835, 0.008, 5.871], [-3.922, -0.013, 5.901], [-1.967, 1.384, 5.895], [-17.659, 1.381, 5.873], [-13.727, 1.384, 5.88], [-9.793, 1.398, 5.901], [-5.872, 1.394, 5.898], [-11.751, 4.165, 7.816], [-7.834, 4.176, 7.831], [-15.704, 4.152, 7.848], [-13.727, 2.792, 7.827], [-17.684, 2.769, 7.827], [-3.906, 4.146, 7.878], [-0.038, 4.154, 7.885], [-5.873, 2.771, 7.879], [-9.789, 2.779, 7.884], [-1.969, 2.733, 7.89], [-11.74, 5.601, 9.733], [-17.709, 1.324, 9.736], [-15.704, 0.047, 9.771], [-13.72, 1.395, 9.773], [-7.818, 5.584, 9.776], [-5.823, 1.353, 9.823], [-3.899, 5.496, 9.873], [-0.054, 5.474, 9.916], [-9.79, 1.422, 9.893], [-1.976, 1.364, 9.889], [-7.785, 4.012, 11.531], [-17.664, 2.768, 11.613], [-11.845, 4.222, 11.662], [-13.838, 2.872, 11.664], [-15.787, 4.259, 11.726], [-3.955, 4.116, 11.827], [-9.838, 2.867, 11.865], [-0.088, 4.051, 11.903], [-5.843, 2.584, 11.888], [-2.076, 2.624, 11.956], [-16.649, 1.627, 13.712], [-11.748, 0.42, 13.702], [-6.631, 4.839, 13.746], [-3.258, 1.048, 13.86], [-2.49, 4.056, 13.928], [-10.922, 2.945, 13.99], [-5.929, 1.79, 14.098], [-15.918, 4.626, 14.172], [-13.703, 3.079, 14.332], [-18.634, 4.678, 14.371], [-8.558, 1.888, 14.35], [-9.361, 4.798, 15.615], [-4.382, 3.389, 15.652], [-19.247, 2.091, 15.718], [-14.299, 0.578, 15.752], [-12.028, 4.677, 16.069], [-7.059, 3.51, 16.117], [-17.021, 0.671, 16.242], [-2.191, 2.035, 16.263], [-1.657, 4.891, 16.329], [-16.32, 3.444, 16.537], [-11.35, 2.033, 16.535], [-6.384, 0.711, 16.586], [-3.885, 0.823, 17.968], [-8.803, 2.19, 17.904], [-13.76, 3.542, 17.945], [-18.723, 4.953, 17.938], [-8.158, 4.988, 18.279], [-13.076, 0.79, 18.255], [-17.973, 2.256, 18.32], [-3.266, 3.671, 18.371], [-5.892, 3.628, 18.678], [-10.811, 4.952, 18.616], [-15.736, 0.829, 18.709], [-1.001, 2.252, 18.708], [-6.582, 1.055, 20.068], [-11.506, 2.402, 20.071], [-16.386, 3.822, 20.136], [-1.643, 5.219, 20.049], [-9.229, 1.019, 20.421], [-14.132, 2.41, 20.445], [-19.021, 3.769, 20.434], [-4.313, 5.252, 20.508], [-8.562, 3.818, 20.778], [-13.519, 5.244, 20.772], [-18.258, 1.053, 20.84], [-3.658, 2.5, 20.838]]}, "structure_relaxed_in_r2scan": {"lattice_angstrom": [[0.0, 5.545, 0.0], [-19.603, 0.0, 0.0], [-0.099, -1.062, 38.673]], "species": ["Sn", "Sn", "Sn", "Sn", "Rh", "Rh", "Rh", "Rh", "Sn", "Sn", "Sn", "Sn", "Sn", "Sn", "Sn", "Rh", "Rh", "Rh", "Sn", "Sn", "Sn", "Rh", "Sn", "Rh", "Ge", "Si", "Si", "Ge", "Si", "Ge", "Ge", "Si", "Si", "Ge", "Ge", "Si", "Si", "Ge", "Si", "Si", "Ge", "Ge", "Ge", "Si", "Si", "Si", "Ge", "Si", "Ge", "Ge", "Si", "Si", "Ge", "Ge", "Si", "Si", "Si", "Si", "Si", "Ge", "Ge", "Ge", "Ge", "Ge", "Si", "Si", "Si", "Si", "Si", "Ge", "Ge", "Ge", "Ge", "Ge", "Si", "Si", "Si", "Si", "Si", "Ge", "Ge", "Ge", "Ge", "Ge", "Si", "Si", "Si", "Si", "Si", "Ge", "Ge", "Ge", "Ge", "Ge", "Si", "Si", "Si", "Si", "Si", "Ge", "Ge", "Ge", "Ge", "Ge", "Si", "Si", "Si", "Si", "Si", "Ge", "Ge", "Ge", "Ge", "Ge", "Si", "Si", "Si", "Si", "Si", "Ge", "Ge", "Ge", "Ge", "Ge", "Ge", "Ge", "Ge", "Si", "Si", "Ge", "Ge", "Si", "Si", "Si", "Si", "Ge", "Si", "Ge", "Si", "Ge", "Si", "Si", "Ge", "Ge", "Ge", "Si", "Ge", "Si", "Ge", "Ge", "Si", "Ge", "Si", "Si", "Sn", "Sn", "Sn", "Sn", "Rh", "Rh", "Rh", "Rh", "Sn", "Sn", "Sn", "Sn", "Sn", "Sn", "Sn", "Rh", "Rh", "Rh", "Rh", "Sn", "Sn", "Sn", "Sn", "Sn", "Sn", "Sn", "Sn", "Rh", "Rh", "Rh", "Rh", "Sn", "Sn", "Sn", "Sn", "Sn", "Sn", "Sn", "Sn", "Rh", "Rh", "Rh", "Rh", "Sn", "Sn", "Sn", "Sn"], "cartesian_positions_angstrom": [[-10.923, 0.717, -16.66], [-1.029, 3.638, -16.482], [-5.97, 5.019, -16.458], [-15.627, 2.274, -16.154], [-0.321, 0.861, -16.174], [-15.071, 5.146, -16.115], [-10.157, 3.636, -16.097], [-5.294, 2.321, -16.069], [-2.987, 0.886, -15.777], [-7.957, 2.171, -15.66], [-12.91, 3.668, -15.725], [-17.666, 4.917, -15.637], [-18.364, 2.357, -14.503], [-3.698, 3.78, -14.387], [-8.822, 5.152, -14.281], [-11.556, 5.256, -14.15], [-1.421, 2.432, -14.076], [-6.46, 3.897, -13.918], [-13.847, 0.94, -13.718], [-10.596, 2.141, -13.892], [-0.658, 5.321, -13.677], [-16.44, 0.788, -13.641], [-5.663, 0.973, -13.637], [-3.137, 0.544, -13.083], [-15.766, 4.425, -12.016], [-17.246, 2.436, -11.972], [-13.805, 2.933, -11.847], [-11.84, 4.352, -11.851], [-2.065, 2.468, -11.775], [-7.847, 4.126, -11.776], [-19.45, 3.681, -11.718], [-5.741, 2.897, -11.735], [-9.896, 2.942, -11.564], [-3.703, 4.203, -11.506], [-13.82, 1.496, -9.857], [-19.543, 5.389, -9.866], [-15.669, 5.487, -9.843], [-17.607, 1.324, -9.837], [-11.87, 0.09, -9.833], [-7.834, 0.052, -9.868], [-5.877, 1.434, -9.798], [-9.847, 1.372, -9.783], [-1.896, 1.261, -9.732], [-3.931, 5.582, -9.622], [-17.632, 2.732, -7.871], [-13.748, 2.782, -7.841], [-11.801, 4.187, -7.889], [-1.918, 2.751, -7.834], [-7.854, 4.188, -7.886], [-15.691, 4.156, -7.851], [-9.822, 2.803, -7.854], [-5.909, 2.782, -7.818], [-19.567, 4.133, -7.824], [-3.921, 4.105, -7.763], [-11.77, -0.0, -5.896], [-7.862, 0.004, -5.894], [-3.92, 0.002, -5.856], [0.016, -0.002, -5.879], [-15.687, -0.008, -5.886], [-13.728, 1.385, -5.887], [-9.817, 1.404, -5.89], [-5.897, 1.374, -5.876], [-1.949, 1.374, -5.872], [-17.634, 1.385, -5.883], [-9.802, 2.772, -3.921], [-5.881, 2.772, -3.921], [-1.96, 2.772, -3.921], [-17.643, 2.772, -3.921], [-13.722, 2.772, -3.921], [-11.762, 4.158, -3.921], [-7.841, 4.158, -3.921], [-3.921, 4.158, -3.921], [0.0, 4.158, -3.921], [-15.682, 4.158, -3.921], [-7.841, 0.0, -1.96], [-3.921, 0.0, -1.96], [0.0, 0.0, -1.96], [-15.682, 0.0, -1.96], [-11.762, 0.0, -1.96], [-9.802, 1.386, -1.96], [-5.881, 1.386, -1.96], [-1.96, 1.386, -1.96], [-17.643, 1.386, -1.96], [-13.722, 1.386, -1.96], [-5.881, 2.772, 0.0], [-1.96, 2.772, 0.0], [-17.643, 2.772, 0.0], [-13.722, 2.772, 0.0], [-9.802, 2.772, 0.0], [-7.841, 4.158, 0.0], [-3.921, 4.158, 0.0], [0.0, 4.158, 0.0], [-15.682, 4.158, 0.0], [-11.762, 4.158, 0.0], [-3.921, 0.0, 1.96], [0.0, 0.0, 1.96], [-15.682, 0.0, 1.96], [-11.762, 0.0, 1.96], [-7.841, 0.0, 1.96], [-5.881, 1.386, 1.96], [-1.96, 1.386, 1.96], [-17.643, 1.386, 1.96], [-13.722, 1.386, 1.96], [-9.802, 1.386, 1.96], [-1.96, 2.772, 3.921], [-17.643, 2.772, 3.921], [-13.722, 2.772, 3.921], [-9.802, 2.772, 3.921], [-5.881, 2.772, 3.921], [-3.921, 4.158, 3.921], [0.0, 4.158, 3.921], [-15.682, 4.158, 3.921], [-11.762, 4.158, 3.921], [-7.841, 4.158, 3.921], [-0.008, -0.006, 5.894], [-15.686, 0.001, 5.883], [-11.751, 0.016, 5.864], [-7.827, 0.011, 5.868], [-3.915, -0.013, 5.899], [-1.961, 1.38, 5.886], [-17.65, 1.384, 5.866], [-13.722, 1.391, 5.886], [-9.789, 1.398, 5.9], [-5.867, 1.395, 5.897], [-11.742, 4.172, 7.81], [-7.823, 4.18, 7.824], [-15.695, 4.159, 7.85], [-13.716, 2.805, 7.833], [-17.674, 2.777, 7.808], [-3.894, 4.134, 7.867], [-0.027, 4.155, 7.868], [-5.864, 2.773, 7.876], [-9.775, 2.799, 7.868], [-1.952, 2.736, 7.868], [-11.71, 5.637, 9.698], [-17.698, 1.347, 9.714], [-15.694, 0.064, 9.765], [-13.701, 1.407, 9.783], [-7.805, 5.58, 9.767], [-5.805, 1.343, 9.813], [-3.877, 5.498, 9.846], [-0.03, 5.478, 9.889], [-9.762, 1.444, 9.873], [-1.954, 1.368, 9.858], [-7.75, 4.002, 11.53], [-17.643, 2.782, 11.589], [-11.804, 4.247, 11.611], [-13.8, 2.93, 11.647], [-15.77, 4.288, 11.724], [-3.941, 4.12, 11.812], [-9.816, 2.87, 11.845], [-0.073, 4.055, 11.885], [-5.815, 2.575, 11.862], [-2.059, 2.62, 11.93], [-16.644, 1.634, 13.708], [-11.715, 0.385, 13.716], [-6.61, 4.871, 13.728], [-3.227, 1.065, 13.862], [-2.506, 4.044, 13.931], [-10.942, 2.93, 13.935], [-5.892, 1.809, 14.086], [-15.868, 4.653, 14.156], [-13.733, 3.031, 14.323], [-18.583, 4.649, 14.335], [-8.547, 1.887, 14.342], [-9.376, 4.812, 15.618], [-4.395, 3.391, 15.668], [-19.256, 2.151, 15.72], [-14.344, 0.619, 15.781], [-12.072, 4.651, 16.033], [-7.066, 3.499, 16.073], [-17.093, 0.62, 16.206], [-2.2, 2.042, 16.248], [-1.676, 4.897, 16.37], [-16.334, 3.446, 16.514], [-11.374, 2.02, 16.517], [-6.412, 0.727, 16.617], [-3.923, 0.821, 17.961], [-8.861, 2.179, 17.889], [-13.804, 3.499, 17.901], [-18.788, 4.954, 17.934], [-8.232, 5.003, 18.192], [-13.134, 0.768, 18.212], [-18.026, 2.283, 18.254], [-3.344, 3.637, 18.314], [-5.96, 3.629, 18.662], [-10.857, 4.919, 18.604], [-15.794, 0.795, 18.672], [-1.029, 2.24, 18.717], [-6.603, 1.061, 20.032], [-11.475, 2.373, 20.013], [-16.384, 3.799, 20.071], [-1.645, 5.206, 20.011], [-9.234, 0.957, 20.464], [-14.095, 2.4, 20.43], [-18.996, 3.724, 20.488], [-4.33, 5.222, 20.462], [-8.541, 3.801, 20.753], [-13.533, 5.203, 20.724], [-18.237, 1.04, 20.806], [-3.661, 2.468, 20.809]]}}], "notes_on_the_results": {"notes": ["at hole barriers under 0.13 eV the Fermi level is inside r²SCAN's own valence band, whose holes may hold the barrier up", "in 1 of its 4 cells the two crystals have mixed, so the interface isn't abrupt: the barrier there is that of the mixed layer found, and not of the contact's own crystal and face, and the interface energy includes the heat of that reaction, as far as this thin cell and short search let it go", "the search could add or remove atoms at the chemical potentials given, as if from a reservoir, and the interface energy includes what that gained; had the two crystals been their only source, with pure elements left over, the same cells would give 1.02 J/m², or less if those elements reacted in turn"]}, "run_times": ["structure search with the learned potential PET-MAD, 4 runs (171 to 213 atoms): 644 to 952 s each on 16 vCPUs (AMD EPYC, Intel Xeon).", "r²SCAN relaxation in our DFT code, 3 runs (201 to 213 atoms): 185 to 784 s each on 60 vCPUs (AMD EPYC, Intel Xeon).", "r²SCAN single point in our DFT code (209 atoms): 476 s on 60 vCPUs (AMD EPYC).", "r²SCAN single point in our DFT code, 3 runs (171 to 213 atoms): 156 to 438 s each on 60 vCPUs (AMD EPYC, Intel Xeon).", "r²SCAN relaxation in our DFT code (171 atoms): 551 s on 16 vCPUs (Intel Xeon)."]}